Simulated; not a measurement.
{"formula": "As2S3", "space_group": "P2_1/c", "property": "one free layer's structure and bands, and the energy to peel it off the crystal", "method": {"name": "r²SCAN+rVV10, with HSE06 for the gap that is marked so", "program": "dft", "known_error": "In our tests its exfoliation energies lay within the wide scatter of measurements for three crystals and 35% under the one measurement for a fourth, the gaps of 11 monolayers were on average a fifth narrower than tunnelling spectra give on a substrate (which itself narrows them), and the ionisation energies of three dichalcogenides were within 0.15 eV of the usual values on a substrate, so that with the narrow gaps their affinities came out 0.4 to 0.6 eV too large, while wide-gap BN's ionisation energy was 1.5 eV too small. Those tests were all without HSE06."}, "notes": ["Here k is in the reciprocal vectors of the layer's cell.", "The layer's values leave out spin–orbit coupling.", "The shortest contact between the crystal's layers is S–S.", "The layer was relaxed with about 14 Å of vacuum between its images, keeping its symmetry, and wasn't tested for distortions or unstable vibrations. Its cell is converged to about 0.3% by its stress, with any steps made between relaxations in fixed cells.", "The space group and the ground state are the bulk crystal's, as are the sizes of the errors in the later notes, though their warnings about the method hold for the layer too.", "The remaining notes are on the crystal's structure and ground state.", "The gap in r²SCAN+rVV10 is typically 20 to 30% too narrow, by our tests."], "caution": "Some of these results are doubtful; see the notes after them.", "values": {"exfoliation_energy_meV_per_Å2": 18.0, "exfoliation_energy_meV_per_atom": 88, "layer_band_gap_eV": 2.54, "layer_gap_is_direct": false, "layer_least_direct_gap_eV": 2.73, "layer_valence_top_at": "a point near k = (0.26, 0.04)", "layer_conduction_bottom_at": "Γ", "layer_band_gap_hse06_eV": 3.19, "layer_ionisation_energy_eV": 6.15, "layer_electron_affinity_eV": 3.6, "layer_magnetic_order": "none", "layer_thickness_between_outermost_nuclei_Å": 2.55, "layer_strain_when_freed_percent": {"least": -2.3, "greatest": 4.5}, "layer_spacing_in_the_crystal_Å": 4.82, "shortest_contact_between_layers_Å": 3.28}, "structure": {"free_layer": {"layer_group_in_its_standard_setting": "pm2_1n", "cell": {"a": 4.47, "b": 11.197, "gamma": 90.0}, "columns": ["element", "x", "y", "height_Å"], "atoms": [["As", 0.8583, 0.3545, -0.735], ["As", 0.8583, 0.6455, -0.735], ["As", 0.3583, 0.1455, 0.735], ["As", 0.3583, 0.8545, 0.735], ["S", 0.5202, 0.2115, -1.274], ["S", 0.5202, 0.7885, -1.274], ["S", 0.0651, 0.0, -0.178], ["S", 0.5651, 0.5, 0.178], ["S", 0.0201, 0.2885, 1.274], ["S", 0.0201, 0.7115, 1.274]], "relaxed_in": "r²SCAN+rVV10"}, "bulk_crystal": {"cell": {"a": 4.28, "b": 9.634, "c": 12.196, "beta": 110.06}, "sites": [["As", "4e", 0.0988, 0.3074, 0.2342], ["As", "4e", 0.3759, 0.179, 0.0129], ["S", "4e", 0.0572, 0.706, 0.1224], ["S", "4e", 0.1669, 0.1027, 0.1516], ["S", "4e", 0.3868, 0.6222, 0.9006]], "relaxed_in": "r²SCAN+rVV10", "starting_structure": "a measured one from the Crystallography Open Database"}}, "ground_state": {"method": "r²SCAN+rVV10", "program": "dft", "energy_above_hull_meV_per_atom": 0, "magnetic_order": "none"}, "notes_on_the_results": {"notes": ["Where the edges lie is less sure than the gap, since other valleys may come close.", "In HSE06, by the DFT code, at the same positions and without spin–orbit coupling, the layer's gap is 3.19 eV, indirect by 0.17 eV. The crystal's gap in HSE06 is 2.72 eV."]}, "run_times": {"this_property": ["r²SCAN+rVV10 single point, 3 runs: from 21 s (20 atoms, 36 k-points) to 29 s (10 atoms, 12 k-points, cell with vacuum) on 4 vCPUs (AMD EPYC), summing to 74 s.", "r²SCAN+rVV10 single point, 9 runs (20 atoms, 36 k-points): 8 to 26 s each on 16 vCPUs, summing to 2.3 min.", "r²SCAN+rVV10 relaxation in a fixed cell, 7 runs (10 atoms, 12 k-points, cell with vacuum): from 19 s (3 steps) to 79 s (6 steps) on 16 vCPUs, summing to 5.9 min.", "r²SCAN+rVV10 single point with band energies, 3 runs (10 atoms, 10 k-points, cell with vacuum): from 16 s (bands at 21 k-points) to 34 s (bands at 33 k-points) on 16 vCPUs, summing to 69 s.", "HSE06 single point with band energies (10 atoms, 10 k-points, bands at 4 k-points, cell with vacuum): 2.4 min on 32 vCPUs (Intel Xeon).", "HSE06 single point with band energies (20 atoms, 24 k-points, bands at 1 k-point): 4.2 min on 16 vCPUs (Intel Xeon).", "Together these used 5.0 vCPU-hours."]}}